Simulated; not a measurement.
{"formula": "ScV2Ni9", "space_group": "P4/mmm", "property": "magnetic ground state among collinear orders", "method": {"name": "r²SCAN", "program": "dft", "known_error": "On metals of V to Ni other than oxides and halides in our tests, it told rightly whether a magnet has a net moment or is an antiferromagnet in 82 of 96, made strong magnets' net moments 14% too large on average, and gave moments to 13 of 22 that have no magnetic order. Its competing phases and elements may have used any of our builds. Put on one zero, their energies agreed within 0.13 meV per atom in nine of ten, but about one magnetic run in fifty ended in another state."}, "notes": ["The moments are spins alone, and a site's is that within a sphere whose radius is about 0.4 of its atom's shortest bond.", "Plain r²SCAN's moments in the antiferromagnetic metals that we tested were about right where the measured ones are large, but 1 to 2 μB too high where those are about 2 μB or less. Plain r²SCAN also gives moments, small or large, to many metals that have no magnetic order."], "caution": "Some of these results are doubtful; see the notes after them.", "values": {"magnetic_order": "antiferromagnetic", "kind_of_order_is_decided_in_this_method": false, "net_moment_μB_per_formula_unit": 0.0, "site_moments_μB": {"V": [0.73, -0.73]}, "list_of_orders": [{"order": "the ground state's order (spins opposed in all of the V–V pairs at 3.54 Å, all at 3.57 Å and all at 7.20 Å)", "energy_meV_per_magnetic_atom": 0.0}, {"order": "parallel spins", "energy_meV_per_magnetic_atom": 0}, {"order": "spins opposed in all of the V–V pairs at 3.54 Å, all at 3.57 Å and none at 7.20 Å", "energy_meV_per_magnetic_atom": 0.3}, {"order": "spins opposed in none of the V–V pairs at 3.54 Å, none at 3.57 Å and all at 7.20 Å", "energy_meV_per_magnetic_atom": 0.8}]}, "structure": {"cell": {"a": 3.566, "c": 10.742}, "sites": [["Sc", "1a", 0, 0, 0], ["V", "2g", 0, 0, 0.3351], ["Ni", "1c", 0.5, 0.5, 0], ["Ni", "2e", 0, 0.5, 0.5], ["Ni", "2h", 0.5, 0.5, 0.3394], ["Ni", "4i", 0, 0.5, 0.1795]], "relaxed_in": "r²SCAN", "starting_structure": "a calculated one from the Alexandria database"}, "ground_state": {"method": "r²SCAN", "program": "dft", "energy_above_hull_meV_per_atom": 34}, "notes_on_the_results": {"notes": ["By their coarse meshes of k-points, the list's energies can be several meV off.", "The magnetic order is undecided, since the lowest states are too close to rank with confidence. One of them has a net moment of 1.3 μB per formula unit, and the values are for another. Spins are opposed in all of the V–V pairs at 3.54 Å and in all at 3.57 Å.", "This is the lowest state found from 14 collinear starts. The list's distances and energies, per V, are from rougher runs with fewer k-points, on the structure relaxed from parallel spins. With the full k-points, and relaxed only where that promised a gain, this state lies 2.8 meV per V below parallel spins. Relaxing this order promised next to no gain, so its structure is the one to which the parallel start relaxed. The list leaves out further states, from +7.9 up."]}}